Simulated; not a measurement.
{"formula": "PdAu3", "space_group": "Pm-3m", "property": "relaxed structure and ground state", "method": {"name": "PBE", "program": "dft", "in_general": "The crystal is relaxed with density functional theory in a plane-wave PAW code, using PBE, a GGA functional, with spin. DFT starts from a learned potential's guess (PET-MAD or PET-OMat) where that lies near the starting structure, and from the starting structure too where the guess goes far. A few collinear magnetic orders are tried wherever a moment survives, and the relaxation keeps the starting symmetry unless such an order lowers it. All this is at 0 K, for perfectly ordered crystals, without zero-point energy, spin–orbit coupling, a Hubbard U or long-range dispersion forces.", "caveats": ["It usually exists as a random alloy. This is an ordered model of it, of the Cu₃Au type."]}, "structure": {"cell": {"a": 4.1}, "sites": [["Pd", "1a", 0, 0, 0], ["Au", "3c", 0, 0.5, 0.5]], "relaxed_in": "PBE", "starting_structure": "a calculated one from the Materials Project", "before_relaxation": {"space_group": "Pm-3m", "cell": {"a": 4.071}, "sites": [["Pd", "1a", 0, 0, 0], ["Au", "3c", 0, 0.5, 0.5]]}}, "values": {"volume_Å3_per_atom": 17.23, "density_g_per_cm3": 16.8, "formation_energy_eV_per_atom": -0.075, "band_gap_eV": 0.0, "magnetic_order": "none"}, "notes_on_the_results": {"notes": ["Relaxed PdAu₃: space group Pm-3m, 4 atoms in the primitive cell, 17.23 Å³ per atom, 16.80 g/cm³", "Neighbours: Pd has 12 Au at 2.90 Å [cuboctahedron]. Au has 4 Pd at 2.90 Å and 8 Au at 2.90 Å [cuboctahedron].", "Formation energy: −0.075 eV per atom, from fcc Pd (space group Fm-3m) and fcc Au (space group Fm-3m).", "Magnetism: no moments. No lower state came from starting with parallel spins.", "Band gap (PBE): none, so it is a metal. The density of states at the Fermi level, averaged over about 0.1 eV, is 0.36 per eV per atom."]}, "run_times": {"this_calculation": ["The learned potential PET-MAD, first guess at the structure, which DFT may not use (4 atoms): 17 s on 4 vCPUs (AMD EPYC).", "PBE single point, 4 runs (4 atoms): from 2 s (500 k-points, light settings) to 3 s (500 k-points, spin-polarised, light settings) on 4 vCPUs (AMD EPYC), summing to 11 s.", "PBE relaxation, 2 runs (4 atoms): 4 s (9×9×9 k-mesh, 5 steps) and 7 s (3,456 k-points, 4 steps) on 4 vCPUs (AMD EPYC).", "PBE single point with band energies (4 atoms, 686 k-points, bands at 140 k-points): 5 s on 4 vCPUs (Intel Xeon).", "Together these used 2.9 vCPU-minutes."]}}